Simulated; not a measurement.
{"formula": "MgCu4Sn", "space_group": "F-43m", "property": "surface energy and work function", "of": {"face": "(1 1 1)", "terminations": ["Sn, with Cu at 0.51 Å beneath it as cut", "3 Cu, with Mg at 1.51 Å beneath it as cut"]}, "method": {"name": "r²SCAN on a slab", "program": "dft", "known_error": "In our r²SCAN tests, work functions were 0.2 eV too low on average and up to 0.7 (37 faces of 16 crystals), and five elements' mean surface energies within 21% of measurement; compounds' are untested."}, "notes": ["The surface stress is rough: in our test on one face of a metal, it went from 0.8 to 1.9 N/m with the mesh and the thickness.", "The cut breaks 28.4 Cu–Sn (2.90 Å), 14.2 Cu–Cu (2.48 Å), 14.2 Mg–Cu (2.90 Å) and 4.7 Mg–Sn (3.03 Å) bonds per nm², for the two new faces together.", "The slab's two sides differ, so its energy and stress are their means, and any pair of numbers is in the order of the terminations.", "The slab is bare and stoichiometric. A learned potential (PET-OMat) chose its cut and starting positions, from which r²SCAN relaxed it, with its middle held. A reconstruction may have been missed, and no other thickness was tried.", "The values leave out spin–orbit coupling."], "values": {"mean_surface_energy_J_per_m2": 1.41, "work_function_eV": [4.7, 4.88], "mean_tensile_surface_stress_averaged_over_directions_N_per_m": 1.5, "outer_atoms_move_out_from_slab_middle_A": [{"Sn": -0.09}, {"Cu": -0.01}]}, "structure": {"cell": {"a": 6.989}, "sites": [["Mg", "4a", 0, 0, 0], ["Cu", "16e", 0.6255, 0.6255, 0.6255], ["Sn", "4c", 0.25, 0.25, 0.25]], "relaxed_in": "r²SCAN", "starting_structure": "a calculated one from the Materials Project", "slab": {"atoms": 24, "thickness_A": 16.1, "surface_cell": {"a": 4.94, "b": 4.94, "gamma": 120.0}}}, "ground_state": {"method": "r²SCAN", "program": "dft", "energy_above_hull_meV_per_atom": 0, "magnetic_order": "none"}, "notes_on_the_results": {"notes": ["Another cut of this face gives 1.44 J/m², as the mean of its two sides."]}, "run_times": {"this_property": ["The learned potential PET-OMat, first guess at the structure, which DFT may not use (6 atoms): 11 s on 4 vCPUs (AMD EPYC).", "The learned potential PET-OMat, screening and relaxations of candidate slabs, 3 runs (at most 112 atoms): from 46 s (1 face) to 2.6 min (7 faces) on 16 vCPUs (AMD EPYC), summing to 4.2 min.", "r²SCAN relaxation in a fixed cell, 6 runs (cell with vacuum): from 21 s (24 atoms, 64 k-points, 4 steps) to 2.0 min (48 atoms, 40 k-points, 5 steps) on 16 vCPUs (AMD EPYC), summing to 6.2 min.", "r²SCAN single point, 8 runs: from 23 s (24 atoms, 121 k-points, cell with vacuum) to 1.8 min (48 atoms, 77 k-points, cell with vacuum) on 16 vCPUs (AMD EPYC), summing to 8.1 min.", "r²SCAN single point, 3 runs (6 atoms): from 55 s (2,057 k-points) to 1.8 min (2,376 k-points) on 4 vCPUs (AMD EPYC), summing to 3.7 min.", "Together these used 5.2 vCPU-hours.", "These runs were for 6 cuts of its faces together."]}}